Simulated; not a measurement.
{"formula": "CH6N5NaO3", "space_group": "C2/c", "property": "effective masses", "method": {"name": "r²SCAN+rVV10 without spin–orbit coupling or phonons, as the bare bands' conductivity masses, averaged over each edge's carriers at 300 K", "program": "The DFT code and BoltzTraP2 26.3.1"}, "notes": ["A carrier's mass is the harmonic mean over directions.", "The distance to the next band is the least at one k-point, among the states within 0.1 eV of the edge.", "A density-of-states mass gives the effective density of states at 300 K, and can lie under the conductivity mass where a band isn't parabolic.", "Values are capped at 50 mₑ. A heavier mass is only rough, and the interpolation's noise can make it far too light.", "Coordinates of k are in the reciprocal axes of the conventional cell.", "The remaining notes are on the crystal's structure and ground state.", "The gap in r²SCAN+rVV10 is typically 20 to 30% too narrow, by our tests."], "caution": "Some of these results are doubtful; see the notes after them.", "values": {"electron_mass_mₑ": 6.2, "electron_masses_by_direction_mₑ": {"at 2° from c": 3.1, "at 2° from the normal to the bc plane": 6.4, "along b": "over 50"}, "electron_density_of_states_mass_mₑ": 6.1, "effective_density_of_conduction_states_at_300_K_per_cm3": 3.8e+20, "conduction_bottom_at": "zone-boundary point k = (0, 1, 0)", "distance_to_the_next_conduction_band_eV": 0.02, "hole_mass_mₑ": 7.2, "hole_masses_by_direction_mₑ": {"at 3° from the normal to the ab plane": 3.8, "at 3° from a": 6.5, "along b": "over 50"}, "hole_density_of_states_mass_mₑ": 6.2, "effective_density_of_valence_states_at_300_K_per_cm3": 3.9e+20, "valence_top_at": "Γ", "distance_to_the_next_valence_band_eV": 0.03}, "structure": {"cell": {"a": 8.427, "b": 22.648, "c": 6.99, "beta": 114.66}, "sites": [["Na", "4a", 0, 0, 0], ["Na", "4e", 0, 0.168, 0.25], ["C", "8f", 0.0312, 0.3047, 0.5253], ["O", "8f", 0.0011, 0.106, 0.5145], ["O", "8f", 0.2076, 0.0023, 0.8545], ["O", "8f", 0.2272, 0.1713, 0.8707], ["N", "8f", 0.014, 0.2448, 0.5201], ["N", "8f", 0.045, 0.3976, 0.0275], ["N", "8f", 0.1055, 0.342, 0.049], ["N", "8f", 0.1237, 0.3935, 0.5571], ["N", "8f", 0.1768, 0.3367, 0.5923], ["H", "8f", 0.0987, 0.1216, 0.9644], ["H", "8f", 0.1003, 0.1201, 0.6392], ["H", "8f", 0.1008, 0.2307, 0.9789], ["H", "8f", 0.1169, 0.2237, 0.6359], ["H", "8f", 0.2015, 0.4677, 0.1023], ["H", "8f", 0.2319, 0.4641, 0.6131]], "relaxed_in": "r²SCAN+rVV10", "starting_structure": "a calculated one from the Materials Cloud three-dimensional crystals database, as copied in the data set Massive Atomic Diversity"}, "ground_state": {"method": "r²SCAN+rVV10", "program": "dft", "energy_above_hull_meV_per_atom": 246, "magnetic_order": "none"}, "notes_on_the_results": {"notes": ["Electrons, whose edge lies at the zone-boundary point k = (0, 1, 0): 3.07 mₑ at 2° from c, 6.39 at 2° from the normal to the bc plane and 220 along b, with a harmonic mean of 6.16. Their density-of-states mass, with all bands and valleys, is 6.07 mₑ. At the edge's own wavevector, the next band lies 0.05 eV higher. Among the states within 0.1 eV of the edge, that vertical distance falls to about 0.02 eV.", "The valence band comes within 0.02 eV of its top at the zone-boundary point k = (0, 1, 0) too.", "Holes, whose edge lies at Γ: 3.83 mₑ at 3° from the normal to the ab plane, 6.51 at 3° from a and 650 along b, with a harmonic mean of 7.21. Their band comes within 0.02 eV of that edge at the zone-boundary point k = (0, 1, 0), where the gap counts as direct. Their density-of-states mass, with all bands and valleys, is 6.18 mₑ. At the edge's own wavevector, the next band lies 0.26 eV lower. Among the states within 0.1 eV of the edge, that vertical distance falls to about 0.03 eV."], "on_the_method": {"known_error": "We have no test on bands as narrow as its electrons' and holes', whose masses depend strongly on the functional, and whose real carriers often hop as small polarons."}}, "run_times": {"this_property": ["r²SCAN+rVV10 single point with band energies, 5 runs (64 atoms, 15 k-points): from 15 s (bands at 32 k-points) to 1.7 min (bands at 320 k-points) on 16 vCPUs (AMD EPYC), summing to 4.8 min.", "BoltzTraP2, band interpolation and Boltzmann transport (64 atoms, 8 bands, 282 irreducible k-points): 5 s on 4 vCPUs (AMD EPYC).", "Together these used 77 vCPU-minutes."]}}